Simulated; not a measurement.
{"material": "amorphous SiO₂/largely crystalline HfO₂ with an oxide layer of 75% Zr and 25% Gd", "family": "dipole layers between amorphous silica and largely crystalline hafnia", "design": {"dopant": "Gd", "codopant": "Zr", "share": 75}, "added_cations_1e14_per_cm2": {"Gd": 1.81, "Zr": 5.44}, "method": "Learned potentials made this structure. NEP89 quenched the two films, and PET-MAD relaxed them, and then, with every mass set to 25 u, melted the middle of the stack at 5000 K, held it at 3200 K for 4.5 ps, cooled it to 1400 K in 9 ps and then to 100 K, and relaxed it. r²SCAN in VASP at 420 eV (PAW, Γ point, dipole correction) then relaxed it for up to 12 steps, towards 0.12 eV/Å. Atoms tagged 0 stayed where the potentials put them, and those tagged 2 moved as one body. A threshold shift is the vacuum step of a blank, which is the same stack with a layer of HfO₂, less this stack's. The learned potential is poor for open 4f shells, so it melted Y in place of Gd, and only the DFT relaxation tells the two apart. There Gd is trivalent, with its 4f electrons held in the core, so their levels are left out of the gap. Our DFT code has no PAW file of Eu, Gd or Yb with 4f in the core, so VASP calculated these cells. The undoped ones are our DFT code's.", "check_against_measurements": "This method missed its check: for six elements, differences between mean shifts were 0.32 V off, where 0.25 was allowed and predicting no change gives 0.44. That supports a large change's direction, and not its size. The other quantities are unchecked. Measured with Gd alone, in other stacks: about −0.35 V from a cap of unknown dose, though +0.11 V without the gate's silicon overlayer (Caraveo-Frescas et al., Applied Physics Letters, 2012). No measured shift was compared for Zr.", "limits": "There is no silicon channel, gate metal or fixed charge, and the layer was put at the interface by hand. The potentials have no explicit long-range electrostatics. PET-MAD's energies favour large dipoles more than r²SCAN's do, so it probably exaggerates differences between layers. The slab's free faces can set its gap. The melt's height is fixed by an assumed volume for each oxide, which the added thickness mostly repeats.", "note": "This is one small glass. Its step scatters from glass to glass by 0.6 to 1.2 V, depending on the layer, so only the mean of many is a prediction. A state's shares are of its weight inside VASP's PAW spheres, and another division would give other shares.", "zero_of_the_shifts": "The blank only adds HfO₂ to HfO₂, which should shift nothing, yet its vacuum step lies 0.26 ± 0.05 V from that of the stack with no layer, for an unknown cause. So the zero of these shifts is unsure by about that much, and those from the blank were mostly more negative than the measured ones. This layer's mean shift is negative from the blank and positive from the stack with no layer, so the calculation doesn't show which way it moves a threshold.", "threshold_shift_of_all_cells_V": {"mean": -0.094, "standard_error": 0.072, "cells": 128, "mean_from_the_stack_with_no_layer": 0.171}, "r2SCAN": {"vacuum_step_hafnia_less_silica_eV": -2.589, "slab_gap_eV": 3.596, "highest_filled_state_shares": {"O": 0.97, "Si": 0.01, "Hf": 0.0, "Zr": 0.0, "Gd": 0.03}, "lowest_empty_state_shares": {"O": 0.15, "Si": 0.0, "Hf": 0.14, "Zr": 0.71, "Gd": 0.0}, "threshold_shift_V": 0.972, "largest_force_left_eV_per_angstrom": 0.059, "dopants": {"Gd": {"effective_coordination_number": 4.86, "oxygen_bond_angstrom": 2.283, "share_of_its_oxygens_on_Si": 0.73, "share_of_its_oxygens_on_Hf": 0.36}, "Zr": {"effective_coordination_number": 5.54, "oxygen_bond_angstrom": 2.097, "share_of_its_oxygens_on_Si": 0.21, "share_of_its_oxygens_on_Hf": 0.83}}, "Si_O_Si_bridges": 40, "oxygens_on_one_Si": 16, "O_O_bonds": 0}, "structure_from_the_learned_potentials": {"cell_angstrom": [10.5, 10.5, 29.0], "elements": "O O O O Si O Si O O O O O Si O O Si Si Si O Si Si O O O Si O Si O O Si O O O Si O O O O O Si Si O O Si O O O O O Si Si O O O O O O Si Si O Si O O O Si Si O O Si O O Si O O Hf Hf O O O O O O O O O Hf Hf O Hf O Hf Hf Hf Hf O O Hf O Hf O O O O O O O O Hf Hf O Hf Hf Hf O O O Hf O O O O O O Hf O Hf O O O O O O Hf Hf O O O Hf O O O O Hf Hf O O O O Zr O O O O O O Zr Zr Zr O Zr Zr O Gd O O Gd O", "tags": "10110000110111101011100100001110110111110001000101110100000011100101001011211212112221121211122221221211121222221122222121121111121221211112221211111111111111111111111", "positions_angstrom": [[2.491, 5.886, 14.01], [8.443, 6.073, 7.735], [6.448, 7.84, 12.592], [7.091, 8.583, 15.161], [9.724, 2.888, 8.217], [2.887, 0.908, 7.921], [4.263, 3.494, 6.889], [10.034, 6.24, 5.725], [0.423, 9.481, 10.102], [3.953, 8.303, 13.057], [4.219, 4.968, 6.222], [9.448, 6.221, 10.457], [3.605, 1.777, 9.093], [4.759, 7.411, 10.581], [1.827, 3.668, 15.489], [7.697, 0.242, 5.746], [10.173, 2.862, 12.755], [8.454, 5.959, 6.102], [6.83, 1.8, 10.973], [2.95, 4.784, 15.117], [5.067, 8.379, 11.878], [3.634, 6.554, 8.084], [2.22, 6.694, 5.919], [1.011, 2.208, 12.186], [1.938, 1.7, 6.835], [7.77, 4.581, 5.512], [6.352, 8.117, 6.006], [4.83, 7.526, 5.862], [7.66, 4.26, 9.789], [5.999, 0.447, 10.505], [5.299, 10.01, 11.639], [3.028, 2.708, 6.133], [8.906, 8.709, 8.748], [8.826, 5.388, 9.23], [8.655, 2.882, 7.029], [9.019, 1.997, 9.398], [2.711, 8.564, 9.881], [4.408, 4.098, 14.91], [2.752, 2.065, 10.402], [8.049, 2.794, 10.44], [7.491, 9.409, 8.389], [9.236, 10.458, 5.303], [0.541, 7.594, 7.82], [2.492, 1.574, 11.918], [6.641, 9.567, 5.274], [3.904, 3.24, 8.481], [10.012, 4.357, 8.851], [6.959, 9.893, 9.799], [6.643, 8.289, 7.589], [3.362, 7.033, 9.706], [6.582, 7.413, 14.132], [2.284, 10.456, 11.807], [7.672, 0.173, 7.38], [10.131, 7.255, 13.947], [0.144, 10.117, 7.587], [0.609, 8.67, 5.419], [5.844, 3.1, 6.718], [0.024, 8.908, 8.668], [0.727, 7.261, 6.22], [7.322, 1.73, 5.194], [0.484, 8.627, 13.723], [0.008, 4.307, 13.438], [2.334, 6.089, 10.512], [1.306, 0.767, 5.662], [0.179, 10.134, 5.957], [1.732, 9.208, 10.994], [0.671, 2.4, 7.635], [5.283, 6.691, 14.785], [3.73, 6.478, 6.486], [7.495, 7.1, 5.46], [4.929, 0.95, 9.437], [7.357, 3.101, 6.1], [7.564, 5.497, 19.763], [2.371, 1.864, 19.893], [7.406, 7.16, 23.378], [1.309, 3.61, 19.695], [5.021, 7.16, 18.226], [8.554, 1.91, 23.806], [7.914, 3.59, 18.11], [8.88, 3.662, 21.993], [7.693, 0.125, 17.685], [10.271, 8.893, 20.134], [3.303, 5.407, 23.803], [0.906, 3.658, 21.8], [0.867, 8.91, 23.758], [1.27, 0.163, 19.744], [9.134, 1.955, 18.443], [8.555, 8.908, 23.806], [6.424, 3.718, 19.56], [6.154, 3.662, 21.793], [3.704, 8.832, 18.465], [3.369, 7.632, 14.825], [1.072, 7.174, 19.685], [7.406, 3.66, 23.379], [3.309, 8.914, 23.802], [6.113, 8.912, 23.747], [4.745, 8.912, 22.273], [10.497, 3.612, 18.104], [9.997, 8.911, 22.284], [3.308, 1.911, 23.802], [5.015, 8.865, 20.175], [3.625, 3.66, 21.985], [6.991, 0.689, 14.844], [2.435, 7.258, 18.169], [2.267, 5.426, 19.878], [3.63, 7.161, 21.993], [4.279, 8.917, 16.263], [4.745, 1.912, 22.272], [7.409, 0.159, 23.379], [0.864, 1.912, 23.76], [9.997, 1.912, 22.285], [2.159, 3.659, 23.383], [3.785, 1.778, 18.203], [10.32, 0.204, 18.336], [8.878, 7.164, 21.988], [6.109, 5.411, 23.75], [2.159, 7.16, 23.383], [6.156, 7.159, 21.791], [0.908, 7.163, 21.799], [6.942, 3.603, 15.15], [3.629, 0.163, 21.986], [5.004, 5.36, 20.136], [2.299, 8.915, 19.996], [2.164, 0.16, 23.384], [2.629, 0.121, 18.101], [6.308, 7.089, 19.723], [7.586, 1.81, 19.837], [10.315, 1.988, 20.148], [5.059, 2.028, 19.818], [0.861, 5.415, 23.751], [7.54, 8.754, 19.529], [8.551, 5.413, 23.802], [4.742, 5.41, 22.274], [3.673, 5.505, 18.377], [6.113, 1.913, 23.746], [5.398, 4.284, 17.828], [10.268, 5.4, 20.088], [8.966, 7.083, 15.64], [10.065, 7.2, 18.162], [8.882, 0.16, 21.993], [0.907, 0.16, 21.803], [6.156, 0.16, 21.793], [10.389, 3.544, 15.497], [9.993, 5.414, 22.278], [9.787, 5.297, 16.188], [5.167, 10.429, 18.243], [9.591, 1.847, 16.427], [8.952, 3.06, 11.751], [8.951, 0.35, 15.152], [10.022, 9.92, 13.723], [9.403, 9.027, 16.246], [1.685, 8.695, 14.782], [7.647, 6.206, 14.41], [9.68, 2.071, 14.081], [3.656, 1.942, 12.939], [6.151, 5.063, 15.971], [9.18, 9.068, 18.308], [5.896, 10.185, 16.305], [7.631, 6.362, 17.15], [9.106, 5.286, 18.326], [6.516, 0.103, 19.69], [1.125, 8.229, 12.202], [0.612, 6.015, 11.879], [4.728, 1.398, 16.258], [2.852, 3.587, 18.172], [5.345, 2.271, 14.294], [3.345, 5.824, 16.339]]}, "structure_after_r2SCAN": {"cell_angstrom": [10.5, 10.5, 29.0], "elements": "O O O O Si O Si O O O O O Si O O Si Si Si O Si Si O O O Si O Si O O Si O O O Si O O O O O Si Si O O Si O O O O O Si Si O O O O O O Si Si O Si O O O Si Si O O Si O O Si O O Hf Hf O O O O O O O O O Hf Hf O Hf O Hf Hf Hf Hf O O Hf O Hf O O O O O O O O Hf Hf O Hf Hf Hf O O O Hf O O O O O O Hf O Hf O O O O O O Hf Hf O O O Hf O O O O Hf Hf O O O O Zr O O O O O O Zr Zr Zr O Zr Zr O Gd O O Gd O", "tags": "10110000110111101011100100001110110111110001000101110100000011100101001011211212112221121211122221221211121222221122222121121111121221211112221211111111111111111111111", "positions_angstrom": [[2.535, 5.677, 13.785], [8.443, 6.073, 7.735], [6.501, 7.783, 12.456], [7.088, 8.389, 15.038], [9.724, 2.888, 8.217], [2.887, 0.908, 7.921], [4.263, 3.494, 6.889], [10.034, 6.24, 5.725], [0.434, 9.473, 10.099], [3.993, 8.215, 12.955], [4.219, 4.968, 6.222], [9.434, 6.218, 10.437], [3.6, 1.779, 9.079], [4.814, 7.437, 10.478], [1.87, 3.459, 15.303], [7.697, 0.242, 5.746], [10.099, 2.763, 12.653], [8.454, 5.959, 6.102], [6.79, 1.826, 10.971], [2.988, 4.561, 14.889], [5.115, 8.361, 11.793], [3.634, 6.554, 8.084], [2.22, 6.694, 5.919], [0.882, 2.083, 12.007], [1.938, 1.7, 6.835], [7.77, 4.581, 5.512], [6.352, 8.117, 6.006], [4.83, 7.526, 5.862], [7.618, 4.274, 9.728], [5.993, 0.452, 10.496], [5.327, 10.018, 11.659], [3.028, 2.708, 6.133], [8.904, 8.717, 8.76], [8.811, 5.395, 9.21], [8.655, 2.882, 7.029], [8.992, 2.003, 9.393], [2.714, 8.519, 9.828], [4.469, 3.913, 14.71], [2.709, 2.05, 10.359], [7.998, 2.821, 10.395], [7.491, 9.409, 8.389], [9.236, 10.458, 5.303], [0.541, 7.594, 7.82], [2.401, 1.512, 11.842], [6.641, 9.567, 5.274], [3.904, 3.24, 8.481], [10.012, 4.357, 8.851], [6.953, 9.904, 9.797], [6.643, 8.289, 7.589], [3.402, 7.01, 9.667], [6.607, 7.254, 13.962], [2.296, 10.389, 11.771], [7.672, 0.173, 7.38], [10.18, 7.076, 13.8], [0.144, 10.117, 7.587], [0.609, 8.67, 5.419], [5.844, 3.1, 6.718], [0.024, 8.908, 8.668], [0.727, 7.261, 6.22], [7.322, 1.73, 5.194], [0.54, 8.453, 13.611], [0.031, 4.142, 13.404], [2.429, 6.026, 10.482], [1.306, 0.767, 5.662], [0.179, 10.134, 5.957], [1.748, 9.144, 10.951], [0.671, 2.4, 7.635], [5.304, 6.499, 14.564], [3.73, 6.478, 6.486], [7.495, 7.1, 5.46], [4.912, 0.945, 9.445], [7.357, 3.101, 6.1], [7.581, 5.245, 19.524], [2.398, 1.617, 19.615], [7.453, 6.914, 23.084], [1.356, 3.368, 19.413], [5.044, 6.912, 17.963], [8.601, 1.664, 23.512], [7.956, 3.347, 17.882], [8.927, 3.416, 21.699], [7.708, -0.095, 17.438], [10.31, 8.642, 19.874], [3.35, 5.161, 23.51], [0.953, 3.412, 21.506], [0.914, 8.664, 23.465], [1.31, -0.083, 19.464], [9.164, 1.714, 18.209], [8.602, 8.662, 23.512], [6.455, 3.483, 19.291], [6.202, 3.416, 21.5], [3.732, 8.59, 18.204], [3.396, 7.411, 14.65], [1.113, 6.934, 19.409], [7.453, 3.414, 23.086], [3.356, 8.668, 23.509], [6.16, 8.666, 23.454], [4.792, 8.666, 21.979], [10.54, 3.365, 17.828], [10.044, 8.665, 21.99], [3.356, 1.665, 23.508], [5.049, 8.612, 19.897], [3.672, 3.414, 21.691], [7.003, 0.474, 14.628], [2.475, 7.018, 17.923], [2.291, 5.186, 19.606], [3.677, 6.915, 21.699], [4.296, 8.686, 16.067], [4.792, 1.666, 21.979], [7.456, -0.087, 23.086], [0.912, 1.666, 23.467], [10.044, 1.665, 21.991], [2.206, 3.413, 23.089], [3.809, 1.526, 17.94], [10.329, -0.039, 18.108], [8.925, 6.918, 21.694], [6.156, 5.165, 23.456], [2.206, 6.914, 23.09], [6.203, 6.913, 21.498], [0.955, 6.917, 21.505], [7.005, 3.408, 14.922], [3.676, -0.083, 21.692], [5.034, 5.124, 19.867], [2.324, 8.676, 19.724], [2.211, -0.086, 23.091], [2.651, -0.122, 17.838], [6.348, 6.845, 19.43], [7.622, 1.568, 19.588], [10.359, 1.763, 19.881], [5.095, 1.793, 19.547], [0.908, 5.169, 23.458], [7.555, 8.508, 19.258], [8.598, 5.167, 23.509], [4.79, 5.164, 21.981], [3.707, 5.266, 18.129], [6.16, 1.667, 23.453], [5.445, 4.064, 17.581], [10.31, 5.151, 19.826], [9.008, 6.852, 15.45], [10.119, 6.961, 17.91], [8.929, -0.086, 21.7], [0.954, -0.087, 21.51], [6.204, -0.086, 21.5], [10.435, 3.318, 15.373], [10.04, 5.168, 21.985], [9.788, 5.068, 16.0], [5.161, 10.208, 18.0], [9.644, 1.583, 16.235], [8.88, 3.136, 11.706], [8.962, 0.144, 14.949], [10.095, 9.752, 13.566], [9.436, 8.786, 16.026], [1.723, 8.476, 14.691], [7.674, 6.043, 14.216], [9.615, 1.904, 13.931], [3.512, 1.933, 12.89], [6.178, 4.855, 15.727], [9.205, 8.817, 18.066], [5.912, 9.972, 16.075], [7.662, 6.177, 16.974], [9.125, 5.051, 18.098], [6.541, -0.126, 19.415], [1.197, 8.096, 12.109], [0.666, 5.852, 11.78], [4.749, 1.197, 16.031], [2.903, 3.35, 17.933], [5.394, 2.066, 14.014], [3.362, 5.612, 16.112]]}, "run_times": ["melt and quench of 2 cells with the learned potential PET-MAD, 64 runs (167 atoms): 2,199 to 8,080 s each on 4 vCPUs (AMD EPYC, Intel Xeon).", "r²SCAN relaxation in VASP, 128 runs (167 atoms): 835 to 5,429 s each on 16 vCPUs (AMD EPYC, Intel Xeon).", "HSE06 single point in VASP, 4 runs (167 atoms): 1,705 to 3,071 s each on 16 vCPUs (AMD EPYC, Intel Xeon)."]}